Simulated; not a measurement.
{"what": "Modifying a surface, as before an etch: OH replaced by Br, on a rearranged form of amorphous InGaZnO₄ with OH", "coverage": "2 exchanges in the cell, which is 1.7 per nm²", "series": "The coverage changes, through 1, 2, 4, 6 and 8 in the cell.", "method": "Plane-wave PAW DFT in our DFT code, with a smooth cutoff centred on 570 eV, a Γ-centred 2×2 mesh, a dipole correction, and Gaussian smearing of 0.02 eV, extrapolated to zero. Slabs and gases were relaxed in r²SCAN+rVV10. RPBE, rev-vdW-DF2 and HSE06 are single points on the r²SCAN+rVV10 structures and lattice, and of those only rev-vdW-DF2 has dispersion. The cell keeps the untreated lattice, so a modified layer can be strained. Energies have no zero-point, thermal or spin–orbit terms, and none is a barrier. Each slab's energy had a search for lower electronic states, spin-polarised ones included (a lighter one in HSE06). Each gas is the lowest of a few shapes, in each functional's own lowest spin, which needn't be the measured ground state.", "starting_surface": "Ga₁₂In₁₂Zn₁₂H₁₄O₅₅, over 116.4 Å². The slab was cut from a glass that the learned potential PET-MAD-S 1.6 quenched from the melt, and that r²SCAN+rVV10 relaxed to zero stress. Its lower part is held, and carries three split water molecules. That potential placed the water, and annealed the slab, and r²SCAN+rVV10 then chose among several forms. This is one patch of 1.2 nm² of one glass, whose sites differ from each other and from other patches'. All that, and any count in its name, describes the surface as it was first made. A further search with nothing added, on learned potentials and then in DFT, found a rearranged form, which is the start here. Its energy against the first, in eV a cell, is -0.44 in r²SCAN+rVV10, -0.20 in RPBE and -0.43 in rev-vdW-DF2. Back bonds broken: 3 Ga–O, 2 In–O and 1 Zn–O. New ones: 2 In–O, 1 Ga–O and 1 Zn–O. A real surface needn't have this form.", "search": "Basin hopping with short anneals, on the learned potentials PET-MAD-XS and PET-MAD-S (1.6), which have no spin, tried 4,905 structures, with the added atoms on the surface, in its bonds and beneath it. The lowest from a search that began on the surface as it was first made was a start and a candidate too. The lowest structures with other added elements were also tried here, first on a learned potential. The surface's own atoms could move, but none was added or lost beyond the exchange, which fixes only the net composition. A structure didn't count if a molecule had come off (but for a hydride that hydrogen bonds hold), if two like added atoms had bonded, if one lay among the held atoms, or if it stood over 6 Å above the starting top. DFT calculated 17 of them and relaxed 14, with PET-MAD-S choosing the optimiser's steps. The lowest in this cell needn't be the real surface's form, nor one that it can reach.", "known_errors": "This surface's values haven't been checked against measurements. On elemental metals, r²SCAN+rVV10 overbound 14 measured adatoms by a mean 12% of their bonds (0.41 eV), and RPBE erred by 5%. Against nine measured enthalpies of reactions among main-group gases, the bare electronic energies were off by a mean 2% (0.16 eV) in r²SCAN+rVV10, 8% in RPBE, 5% in rev-vdW-DF2 and 2% in HSE06. Against four of tungsten's fluorides, which also lack spin–orbit coupling, r²SCAN+rVV10 overbound by a mean 7% (0.9 eV). Removal energies haven't been checked against measurements, and aren't etch rates. They can jump by several eV between coverages, with how well the hole heals. Of about 1,600 whose remaining atoms another calculation also reached, a fifth were over 10% lower with the rest in its lowest known form. RPBE's removal energies can be far below the others'. In one test each on Si, TiN and HfO₂, relaxing the slabs in RPBE at its own volume raised them by 1, 5 and 19% (up to 0.65 eV), which closed under a fifth of that difference. A second search, twice as hard and from another seed, ended over 0.05 eV a cell above or below the first in 3 of 78 plain overlayers, and in 33 of 76 rebuilt layers. Those 33 differed by a median 3% of the mean reaction energy (0.04 eV), and four by over 10%. On the same structures and one k-point, VASP differed from our DFT code by a mean 0.7% in both 173 reaction energies (0.01 eV) and 100 removal energies (0.03 eV).", "lowest_structure_in_r²SCAN+rVV10": "The added atoms lie on the surface, and break none of its back bonds.", "reaction_energies_eV (negative is downhill)": [{"reaction": "OH(surface) + HBr(g) → Br(surface) + H₂O(g)", "mean_from_the_starting_surface": {"r²SCAN+rVV10": -0.95, "RPBE": -0.86, "rev-vdW-DF2": -0.93, "HSE06": -0.94}, "methods_on_its_sign": "they agree", "mean_from_1_to_2_in_the_cell": {"r²SCAN+rVV10": -0.83, "RPBE": -0.61, "rev-vdW-DF2": -0.76, "HSE06": -0.75}}, {"reaction": "OH(surface) + 1/2 Br₂(g) → Br(surface) + 1/2 O₂(g) + 1/2 H₂(g)", "mean_from_the_starting_surface": {"r²SCAN+rVV10": 1.01, "RPBE": 1.03, "rev-vdW-DF2": 1.05, "HSE06": 1.14}, "methods_on_its_sign": "they agree"}], "taking_off_an_atom": {"about": "The energy to take one atom of the surface into the gas, alone or with ligands from within 5 Å. PET-MAD-S ranked up to 12 unlike atoms that have enough within that reach, mostly with only their own and the nearest others, and DFT relaxed what the easiest of those left behind. That had no further search, so each value is an upper bound on its reaction's energy in this cell. A lone atom was taken from a modified site. Bonds and moves are net changes, since a like atom can drop into the hole. Only these products were tried.", "from_this_surface": [{"leaves_as": "ZnBr₂(g)", "its_unpaired_electrons_in_r²SCAN+rVV10": 0, "energy_eV": {"r²SCAN+rVV10": 4.68, "RPBE": 2.68, "rev-vdW-DF2": 4.05, "HSE06": 3.74}, "methods_on_the_sign": "they agree", "bonds_cut": {"Zn–O": 4, "In–Br": 1, "Ga–Br": 1}, "net_bonds_gained_by_the_rest": {"In–O": 1}, "its_ligands": "It had none of its 2 ligands, and took 2 from other atoms.", "atoms_tried": 3, "largest_move_of_the_rest_Å": 1.68, "with_the_rest_in_its_lowest_known_form": {"about": "Another calculation reached a lower structure of the remaining atoms, by taking ZnBr₂ off the surface with OH replaced by Br (2 in the cell), in another structure of that surface. Getting there from this one may take several hops, which weren't calculated.", "energy_eV": {"r²SCAN+rVV10": 3.54, "RPBE": 1.63, "rev-vdW-DF2": 3.02, "HSE06": 2.44}}}]}, "the_modified_layer": {"about": "All in r²SCAN+rVV10, as means over each group. For the surface's own atoms, two numbers are the values before and after the modification. Bonds are judged by distance. A back bond joins two of the starting surface's atoms, other than H and terminal groups, and counts as broken once it's 25% longer or another atom has gone into it. ICOHP (more negative for a stronger covalent bond, and not a bond energy) and the bond order ICOBI come from our DFT code's own, still provisional projection, and compare only between bonds of the same elements. Bader's charges are left out where their basins are in doubt. Löwdin's depend on the projection, and show only trends.", "added_atoms": [{"atoms": "1 Br, bonded to 1 In", "height_over_those_Å": 2.05, "Bader_charge_e": -0.6, "Löwdin_charge_e": -0.36, "Br–In": {"length_Å": 2.562, "ICOHP_eV": -5.0, "ICOBI": 0.74}}, {"atoms": "1 Br, bonded to 1 Ga", "height_over_those_Å": 1.7, "Bader_charge_e": -0.55, "Löwdin_charge_e": -0.21, "Br–Ga": {"length_Å": 2.3, "ICOHP_eV": -6.64, "ICOBI": 0.91}}], "lowest_and_highest_added_atom_over_the_starting_top_Å": [-0.85, 0.0], "mean_distance_to_the_nearest_like_added_atom_Å": {"Br": 3.8}, "the_surface's_atoms": [{"atoms": "1 Ga, bonded to 1 Br of the added atoms", "rise_Å": -0.03, "Bader_charge_e": [1.96, 1.81], "change_of_Löwdin_charge_e": -0.21, "back_bonds_an_atom": {"before": 3.0, "kept": 3.0}, "kept_back_bonds": {"to": "O", "length_Å": [1.857, 1.853], "ICOHP_eV": [-6.12, -6.09], "ICOBI": [0.635, 0.642]}}, {"atoms": "1 In, bonded to 1 Br of the added atoms", "rise_Å": 0.15, "Bader_charge_e": [1.98, 1.89], "change_of_Löwdin_charge_e": -0.16, "back_bonds_an_atom": {"before": 6.0, "kept": 5.0, "lost_in_the_exchange": 1.0}, "kept_back_bonds": {"to": "O", "length_Å": [2.209, 2.217], "ICOHP_eV": [-3.2, -3.12], "ICOBI": [0.38, 0.374]}}], "broken_back_bonds_in_the_cell": 0}, "levels_eV": {"about": "The edges are the highest filled and lowest empty levels on the mesh, from the vacuum over the top face. The whole slab's are often states of its untreated back, so the upper half's take only levels with a third or more of their weight above about the starting slab's middle, and can jump by 1 eV or more as a level crosses that share. They are a thin slab's, which may be surface states, and aren't the bulk's ionisation energy or electron affinity.", "edges": {"r²SCAN+rVV10": {"before": {"whole_slab": [-6.23, -4.21], "upper_half": [-6.33, -4.21]}, "after": {"whole_slab": [-6.9, -4.85], "upper_half": [-7.17, -4.85]}}, "HSE06": {"before": {"whole_slab": [-6.98, -3.91], "upper_half": [-7.24, -3.91]}, "after": {"whole_slab": [-7.66, -4.55], "upper_half": [-7.72, -4.55]}}}, "rise_of_the_vacuum_level_over_the_held_atoms'_potential": {"r²SCAN+rVV10": 0.64, "RPBE": 0.62, "rev-vdW-DF2": 0.6, "HSE06": 0.65}}, "other_structures": {"others_that_r²SCAN+rVV10_relaxed_to_within_0.01_to_0.2_eV_a_cell": 5, "some_with_other_sites_or_bonds (which needn't be the next lowest)": [{"r²SCAN+rVV10_energy_above_this_one_eV_a_cell": 0.05, "added_atoms": "1 Br bonded to 1 In; 1 Br bonded to 2 Zn. Broken bonds of the surface's own: 0."}, {"r²SCAN+rVV10_energy_above_this_one_eV_a_cell": 0.24, "added_atoms": "1 Br bonded to 1 Ga; 1 Br bonded to 1 In. Broken bonds of the surface's own: 4. New ones: 5."}]}, "structure": {"about": "Relaxed in r²SCAN+rVV10, in Cartesian Å, and without its 68 deepest atoms.", "cell": [[10.829, 0.0, 0.0], [0.318, 10.751, 0.0], [0.0, 0.0, 32.0]], "added": ["Br 2.23 1.04 13.96", "Br 5.98 10.40 13.11"], "others": ["H 11.00 10.27 13.84", "H 0.59 4.26 13.79", "O 10.23 10.03 13.30", "H 4.18 3.81 13.08", "O 0.50 3.91 12.90", "O 10.23 6.48 12.77", "H 9.76 2.96 12.76", "O 7.23 5.08 12.68", "H 3.62 9.47 12.51", "O 8.98 2.49 12.40", "Zn 10.26 8.36 12.35", "O 3.73 3.81 12.23", "Ga 8.45 6.30 12.22", "Zn 9.49 0.64 12.01", "In 1.96 2.55 11.90", "O 3.11 9.04 11.81", "O 8.32 8.05 11.72", "Ga 7.84 3.74 11.62", "Ga 0.17 5.22 11.52", "Ga 7.22 9.47 11.41", "O 0.48 1.12 11.16", "Zn 1.75 10.15 11.00", "O 6.45 2.77 10.87", "O 9.19 5.05 10.84", "O 8.09 0.01 10.77", "O 1.38 6.43 10.76", "Ga 4.69 3.28 10.70", "O 11.08 8.92 10.66", "H 1.08 7.37 10.63", "O 1.09 3.89 10.39", "O 3.48 1.91 10.35", "Zn 4.16 8.68 10.24", "O 6.11 8.63 10.17"]}, "beyond_DFT": {"method": "The RPA is exact exchange and the random-phase approximation's correlation on PBEsol's orbitals, in our DFT code, as single points without spin on the r²SCAN+rVV10 structures, and rSE adds renormalised single excitations. The slabs have one shifted k-point, or 2×2 where that needed a large correction, and 10 Å or more of vacuum, and the response a cutoff of 200 eV, with our DFT code's own corrections for the mesh and that cutoff. A 2×2 mesh moved three such energies by at most 2%, and six with large corrections by 1 to 22% (about 0.02 eV at most). 400 eV moved three on Si(100) by about 1%. These values haven't been checked against measurements.", "k_mesh": "1×1", "reaction": "OH(surface) + HBr(g) → Br(surface) + H₂O(g)", "mean_from_the_starting_surface_eV": {"RPA": -0.91, "RPA+rSE": -0.83}}, "run_times": ["r²SCAN+rVV10 relaxation of the starting surface in our DFT code, with other functionals' single points, 2 runs (105 atoms): 732 to 1,729 s each on 16 vCPUs (AMD EPYC, Intel Xeon).", "r²SCAN+rVV10 relaxations of a gas in our DFT code, with other functionals' single points, 6 runs (2 to 3 atoms): 29 to 800 s each on 8 vCPUs (AMD EPYC).", "r²SCAN+rVV10 relaxations with the treatment undone, in our DFT code (105 atoms): 537 s on 16 vCPUs (Intel Xeon).", "HSE06 single points in our DFT code, from r²SCAN+rVV10's states, 2 runs (103 to 105 atoms): 1,231 to 1,409 s each on 32 vCPUs (AMD EPYC, AMD EPYC 9755).", "basin hopping on the learned potentials PET-MAD-XS and PET-MAD-S (1.6), 2 runs (103 atoms): 1,251 to 1,870 s each on 16 vCPUs (AMD EPYC, Intel Xeon).", "r²SCAN+rVV10 relaxations of a coverage's candidates in our DFT code, with other functionals' single points (103 atoms): 6,174 s on 16 vCPUs (Intel Xeon).", "relaxations with a learned potential, and not DFT (103 atoms): 1 s on one shared H100.", "r²SCAN+rVV10 relaxations of the surfaces that products leave behind, in our DFT code, with other functionals' single points (100 atoms): 893 s on 16 vCPUs (Intel Xeon).", "the RPA on PBEsol's orbitals, in our DFT code, 3 runs (3 to 105 atoms): 14 to 47 s each on one H100.", "the RPA on PBEsol's orbitals, in our DFT code (2 atoms): 13 s on one H200."]}